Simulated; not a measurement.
{"formula": "SrMnAl3", "space_group": "Pm-3m", "property": "magnetocrystalline anisotropy and orbital moments", "method": {"name": "r²SCAN with spin–orbit coupling, by second variation with a local stand-in for r²SCAN's exchange–correlation kernel in the spins' response", "program": "dft", "known_error": "We haven't tested its orbital moments against measurements."}, "notes": ["In the calculated order, spins are opposed in all of the Mn–Mn pairs at 4.73 Å and in none at 6.68 Å. The real crystal's pattern can be another.", "The crystal and its order are cubic, so to second order in the coupling no direction is favoured. The fourth-order constant that is left isn't calculated.", "Orbital moments are means over a site's atoms, within atomic spheres, in second variation, and positive where parallel to the atom's spin.", "The finest k-mesh has 216 points, with 122 empty bands and a smearing of 0.1 eV.", "The remaining notes are on the crystal's structure and ground state.", "r²SCAN can give a metal moments that are too large, or that the real one lacks, and can choose the wrong order."], "structure": {"cell": {"a": 4.726}, "sites": [["Sr", "1a", 0, 0, 0], ["Mn", "1b", 0.5, 0.5, 0.5], ["Al", "3c", 0, 0.5, 0.5]], "relaxed_in": "r²SCAN", "starting_structure": "a calculated one from the Alexandria database"}, "values": {"anisotropy_constant_MJ_per_m3": null, "orbital_moments_μB": {"spins along a": {"Mn": 0.009}}}, "ground_state": {"method": "r²SCAN", "program": "dft", "energy_above_hull_meV_per_atom": 139, "magnetic_order": "antiferromagnetic"}, "notes_on_the_results": {"notes": ["Spin–orbit coupling is added to the collinear state by second variation. In r²SCAN the spin moments within atomic spheres are Mn ±1.85 μB."]}, "run_times": {"this_property": ["r²SCAN single point with force-theorem magnetic anisotropy (10 atoms, 6×6×6 k-mesh, spin-polarised): 22 s on 4 vCPUs (AMD EPYC)."]}}